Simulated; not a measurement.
{"formula": "CaAu2Ge", "space_group": "Pnma", "property": "optical response and colour of a metal", "method": {"name": "r²SCAN", "program": "dft", "known_error": "In our tests on 21 metals, its reflectance near 633 nm missed the measured one by 4 percentage points in the median, but by 19 to 28 in copper, TiN and AuAl₂, and in an earlier test by 38 in VN."}, "notes": ["The spectrum is that of independent particles, without local fields or spin–orbit coupling. The free electrons' damping isn't calculated, but taken as 0.1 eV. The transitions between bands are smeared by 0.1 eV, and their lifetimes, which would smooth peaks and dips, are left out.", "A reflectance is a flat surface's at normal incidence, and the colour is that of its mirror reflection in daylight. They and ε are means over polarisations. The film is free-standing and has that mean ε, and the sunlight is AM1.5G. The sphere is far smaller than the wavelength, and a value for a range is a mean over photon energy. The dip is the lowest clear local minimum from 390 to 750 nm, and its place is only rough.", "r²SCAN puts the filled d bands of Au too high, so any transitions from them begin too low, in a true metal by some tenths of an eV.", "The lowest plasmon is taken as the first energy at which ε₁ rises through zero with an ε₂ under 2, or under 5 if that zero is sharp. The strongest peak of energy loss can lie far higher. Over 8 eV ε₁ often grazes zero, so the plasmon can be many eV wide, and another zero could have counted. Its energy hasn't been tested against measurement."], "structure": {"cell": {"a": 6.921, "b": 4.505, "c": 10.356}, "sites": [["Ca", "4c", 0.2357, 0.25, 0.1627], ["Au", "4c", 0.2982, 0.25, 0.4572], ["Au", "4c", 0.4634, 0.25, 0.8839], ["Ge", "4c", 0.0838, 0.25, 0.8543]], "relaxed_in": "r²SCAN", "starting_structure": "a calculated one from the Alexandria database"}, "values": {"unscreened_plasma_energy_of_free_electrons_eV": 3.9, "least_unscreened_plasma_energy_over_polarisations_eV": 3.39, "polarisation_of_plasmon_and_onset": "along b", "lowest_plasmon_eV": 12.32, "interband_onset_eV": null, "reflectance_percent": {"450 nm": 53, "550 nm": 45, "633 nm": 43, "650 nm": 45}, "permittivity_at_633_nm": {"ε1": 0.86, "ε2": 11}, "dip_in_reflectance": {"wavelength_nm": 600, "reflectance_percent": 42}, "interband_ε2": {"0.5 eV": 84, "0.75 eV": 52, "1 eV": 34, "1.25 eV": 19, "1.5 eV": 14, "2 eV": 11, "3 eV": 12, "5 eV": 5.8}, "colour_CIELAB": {"L*": 73, "a*": 0, "b*": -8, "C*": 8}, "sunlight_absorbed_by_an_opaque_piece_percent": 41, "daylight_through_a_10_nm_film_percent": 32, "width_of_hyperbolic_range_eV": 0.0, "absorption_of_a_small_sphere_in_water_um2_per_um3": {"400 to 700 nm": 18, "700 to 1350 nm": 7.6}, "mean_interband_ε2_from_800_to_2500_nm": 37}, "ground_state": {"method": "r²SCAN", "program": "dft", "energy_above_hull_meV_per_atom": 37, "magnetic_order": "none"}, "notes_on_the_results": {"notes": ["The free electrons' plasma energy is 3.90 eV (3.4 along a, 4.3 along b and 3.9 along c). The plasmon is given for light polarised along b, where the crystal conducts best. That polarisation's ε₁ first rises through zero at 1.73 eV, but with an ε₂ of 9.0 that is too damped to count as a plasmon. The lowest zero that is sharp, or has little loss, is the plasmon at 12.32 eV.", "Up to 8 eV, the mean ε₂ of the transitions between bands has a local peak of 18 at 2.6 eV. For light polarised along b, the ε₂ of the transitions between bands is already over 1 at 0.3 eV, the lowest energy that is looked at, so no onset is given. A clear window, in which it stays under 1 just above the plasmon, is looked for only where the plasmon lies under 5 eV.", "At 633 nm, by axis, ε is −0.59 + 12i along a, 4.8 + 11i along b and −1.7 + 9.5i along c. Depending on the polarisation, it reflects 46% along a, 38% along b and 45% along c, a contrast of 8 points.", "Between 0.5 and 5 eV, a small sphere of it in water absorbs with its most prominent peak at 1.88 eV, where its cross-section for each volume is 17 μm² per μm³ and ε is −3.7 + 9.6i for the polarisation that absorbs most. By 5 eV that cross-section has risen further, to 79. The sphere's plasmon needs ε₁ near −3.5 and a small ε₂.", "From 5.33 eV to 6.05 eV, ε₁ is negative for one polarisation and positive for another, and that is the widest of several such stretches. But to count as hyperbolic it has to be larger in size than ε₂ in both, and no such range is 0.05 eV wide. Within that stretch it comes nearest at 5.80 eV, where ε is −0.53 + 4.8i along a, −0.98 + 5.5i along b and 0.60 + 5.3i along c."]}, "run_times": {"this_property": ["r²SCAN single point with independent-particle optics (16 atoms, 210 k-points, 105-point k-mesh for the optics, 239 bands, k·p interpolation between the k-points): 65 s on 16 vCPUs (AMD EPYC)."]}}